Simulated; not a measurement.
{"formula": "Ag6TaNbS8", "space_group": "P-4m2", "property": "band gap", "method": {"name": "HSE06, without phonons or spin–orbit coupling, but for the values that name the coupling", "program": "dft", "known_error": "In our tests on nine compounds of Cu with an early transition metal, HSE06 was usually too wide, by 0.3 eV on average, and in two such oxides of Ag it was within 0.25."}, "notes": ["Whether the gap is direct is left open, since the calculated cell is nearly 8 copies of a smaller one, whose bands it folds together.", "The change that spin–orbit coupling makes to the gap is from HSE06 made self-consistent with it."], "values": {"band_gap_eV": 2.61, "gap_type": null, "least_direct_gap_eV": null, "band_gap_with_spin_orbit_eV": 2.57}, "structure": {"cell": {"a": 8.489, "c": 6}, "sites": [["Ag", "1a", 0, 0, 0], ["Ag", "1b", 0.5, 0.5, 0], ["Ag", "4i", 0.2488, 0.2488, 0.5], ["Ta", "1c", 0.5, 0.5, 0.5], ["Nb", "1d", 0, 0, 0.5], ["S", "4j", 0.2253, 0, 0.2743], ["S", "4k", 0.2756, 0.5, 0.2762]], "relaxed_in": "r²SCAN+rVV10", "starting_structure": "a guess, made by putting other elements into another crystal's structure, and relaxing or resizing it with learned potentials"}, "ground_state": {"method": "r²SCAN+rVV10", "program": "dft", "energy_above_hull_meV_per_atom": 37, "band_gap_eV": 1.89, "band_gap_with_spin_orbit_eV": 1.84, "magnetic_order": "none"}, "run_times": {"this_property": ["HSE06 single point with band energies (16 atoms, 36 k-points, bands at 4 k-points): 30 s on 16 vCPUs (AMD EPYC).", "HSE06 single point (16 atoms, 8 k-points): 17 s on 16 vCPUs (AMD EPYC).", "HSE06+SOC single point (16 atoms, 8 k-points): 88 s on 16 vCPUs (AMD EPYC).", "Together these used 36 vCPU-minutes."]}}